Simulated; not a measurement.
{"material": "amorphous Zn₄₇In₃₉Sn₁₄ oxide", "family": "amorphous oxide semiconductors", "design": {"base": "Zn", "second": "In", "second_percent": 39, "third": "Sn", "third_percent": 14, "fourth": null, "fourth_percent": 0}, "nominal_atomic_percent": {"In": 16.7, "O": 57.17, "Sn": 6.0, "Zn": 20.13}, "method": "One cell of this glass, which learned potentials quenched from the melt and DFT then relaxed. One cell's values scatter about the glass's. Springs kept the hot anions from pairing. So fast a quench leaves more disorder than a real glass has, and the composition may really crystallise or unmix. VASP then calculated the cells in r²SCAN+rVV10 at one k-point, without spin. A cell counts as relaxed if no force is over 0.15 eV/Å. A learned potential proposes how the ions follow a strain or a field, and directions in which it slides are pinned. That can leave one cell's modulus a fifth too high. The moduli are Voigt's averages, an upper bound. Neighbours are counted within 1.32 times the cation's usual distance to its three nearest anions, and their means are over the cations. The mean bond length averages each kind of bond's median. The formation energy is from the elements' crystals and molecules, whose runs had their own cutoff and k-meshes, with no correction. The electrons' responses are plain r²SCAN's. The spectrum is of independent electrons on a finer mesh, with the empty bands raised by HSE06's shift. Tauc's line is fitted where α is 30,000 to 200,000 per cm, and no gap is given where it ends well below the cells' lowest transitions. The index is at 633 nm, from ε∞ in a finite field, with that spectrum's dispersion.", "check_against_measurements": {"summary": "Against measurements on dense films and bulk glasses of oxides and oxynitrides, this method's mean error, and its root-mean-square error in a change, were: density 1% low and 5% (45 cases); Young's modulus 18% low and 21% (29 cases); index 1% high and 3% (34 cases); dielectric constant κ 3% low and 37% (76 cases); Tauc gap 13% low and 23% (31 cases, and 1 with no value). Over amorphous materials of all sorts, they were 1% high and 2% for 50 bond lengths, and 1% high and 13% for 53 coordination numbers. No formation energy or thermal conductivity was compared.", "properties": {"density": {"bar": "met", "least_change_taken_as_resolved": "12%"}, "Young's modulus": {"bar": "missed, with an error in a change of 21% (23% among films), against a bar of 11% and 64% for predicting no change", "least_change_taken_as_resolved": "26%"}, "refractive index": {"bar": "missed, with an error in a change of 4.1% among films, against a bar of 3.5% and 19% for predicting no change", "least_change_taken_as_resolved": "7%"}, "dielectric constant κ": {"bar": "missed, with an error in a change of 37% (45% among films), against a bar of 15% and 90% for predicting no change", "least_change_taken_as_resolved": "57%"}, "mean bond length": {"bar": "missed, with an error in a change of 2.7% among films, against a bar of 2% and 22% for predicting no change", "least_change_taken_as_resolved": "4%"}, "mean coordination number": {"bar": "missed, with an error in a change of 13% (15% among films), against a bar of 10% and 69% for predicting no change", "least_change_taken_as_resolved": "17%"}}}, "atoms_in_the_cell": {"In": 16, "O": 56, "Sn": 6, "Zn": 20}, "density_g_per_cm3": 6.505, "youngs_modulus_gpa": 115.35, "mean_coordination": 5.19, "mean_bond_length_angstrom": 2.087, "formation_energy_ev_per_atom": -1.692, "bulk_modulus_gpa": 111.063, "shear_modulus_gpa": 43.466, "failures": [], "structure_from_the_learned_potential": {"cubic_cell_side_angstrom": 10.699, "positions_angstrom": {"In": [[10.042, 10.576, 7.428], [3.294, 3.092, 5.428], [10.569, 4.063, 0.361], [0.231, 6.612, 2.52], [6.21, 5.558, 9.581], [9.527, 7.757, 9.729], [3.209, 2.843, 9.805], [1.913, 1.07, 2.237], [7.691, 4.882, 2.352], [1.496, 5.853, 5.441], [2.213, 10.477, 5.859], [7.132, 9.683, 8.993], [7.226, 2.445, 10.354], [1.921, 7.939, 8.029], [8.97, 4.673, 7.752], [4.274, 5.85, 3.688]], "O": [[6.507, 1.166, 8.803], [0.688, 9.018, 9.247], [2.536, 8.249, 0.991], [8.253, 6.195, 6.508], [4.504, 4.904, 5.694], [3.043, 7.079, 6.478], [4.666, 2.743, 3.665], [8.215, 3.008, 3.593], [1.364, 0.788, 7.514], [2.546, 6.291, 9.23], [4.919, 6.806, 10.549], [8.789, 9.891, 10.313], [9.079, 0.698, 5.699], [3.214, 2.555, 1.157], [6.092, 9.683, 7.077], [6.367, 0.734, 4.418], [7.385, 4.006, 8.848], [9.124, 2.484, 0.518], [2.473, 1.306, 4.482], [7.082, 3.6, 6.214], [2.361, 4.475, 4.133], [10.152, 3.579, 6.522], [9.205, 0.296, 2.669], [6.5, 4.203, 0.738], [5.803, 7.373, 5.048], [2.279, 7.036, 3.579], [2.107, 4.364, 6.963], [6.135, 1.525, 1.228], [8.458, 8.823, 4.805], [0.352, 6.723, 7.147], [9.656, 1.502, 8.612], [7.411, 6.935, 2.095], [3.777, 10.616, 2.236], [3.646, 0.816, 9.618], [3.368, 9.501, 7.553], [4.636, 4.038, 8.906], [10.404, 6.593, 4.527], [1.201, 3.383, 9.49], [0.668, 2.753, 2.139], [7.433, 7.423, 9.944], [0.342, 9.36, 5.874], [4.747, 7.731, 2.522], [4.418, 1.91, 6.761], [10.157, 8.023, 1.145], [0.998, 0.417, 0.332], [5.592, 9.487, 10.389], [3.791, 9.443, 4.848], [10.016, 5.571, 9.42], [5.566, 6.502, 7.603], [3.917, 5.058, 1.777], [1.387, 5.482, 1.076], [6.332, 5.057, 3.905], [6.979, 9.43, 2.195], [8.935, 8.767, 7.76], [9.666, 5.049, 1.945], [1.216, 9.825, 3.004]], "Sn": [[3.062, 8.81, 2.952], [6.139, 8.007, 0.943], [4.698, 8.295, 6.449], [6.417, 5.561, 5.899], [9.59, 7.688, 6.045], [3.097, 6.411, 0.496]], "Zn": [[9.897, 0.856, 10.399], [4.48, 0.739, 3.946], [7.366, 10.369, 5.646], [0.912, 9.252, 0.776], [7.159, 0.642, 2.647], [10.053, 10.181, 4.223], [4.745, 0.296, 0.539], [4.69, 0.411, 7.971], [5.013, 3.219, 1.775], [6.395, 2.839, 4.465], [5.941, 2.815, 7.656], [7.031, 8.045, 3.663], [8.905, 2.625, 5.423], [0.488, 2.532, 7.782], [8.821, 9.42, 1.547], [3.799, 5.356, 7.579], [1.886, 0.061, 9.298], [2.219, 3.985, 2.281], [9.571, 2.221, 2.496], [1.098, 5.154, 8.504]]}}, "structure_relaxed_by_dft": {"cubic_cell_side_angstrom": 10.666, "positions_angstrom": {"In": [[10.016, 10.561, 7.423], [3.288, 3.069, 5.41], [10.521, 4.056, 0.357], [0.225, 6.603, 2.521], [6.197, 5.549, 9.553], [9.489, 7.713, 9.693], [3.195, 2.857, 9.791], [1.896, 1.068, 2.241], [7.666, 4.863, 2.349], [1.459, 5.791, 5.439], [2.205, 10.439, 5.835], [7.103, 9.64, 8.97], [7.195, 2.44, 10.317], [1.906, 7.925, 7.986], [8.937, 4.604, 7.706], [4.253, 5.826, 3.686]], "O": [[6.506, 1.155, 8.767], [0.679, 8.995, 9.219], [2.518, 8.232, 0.993], [8.229, 6.175, 6.508], [4.5, 4.865, 5.703], [3.026, 7.037, 6.442], [4.645, 2.727, 3.661], [8.185, 3.012, 3.577], [1.378, 0.794, 7.479], [2.538, 6.279, 9.187], [4.894, 6.797, 10.505], [8.763, 9.885, 10.269], [9.089, 0.683, 5.667], [3.203, 2.532, 1.166], [6.084, 9.641, 7.053], [6.359, 0.732, 4.412], [7.353, 3.985, 8.816], [9.081, 2.487, 0.515], [2.429, 1.313, 4.47], [7.092, 3.589, 6.197], [2.353, 4.46, 4.124], [10.161, 3.605, 6.433], [9.171, 0.296, 2.653], [6.476, 4.206, 0.727], [5.787, 7.351, 5.029], [2.242, 7.013, 3.578], [2.093, 4.29, 6.959], [6.11, 1.529, 1.224], [8.458, 8.797, 4.778], [0.348, 6.677, 7.149], [9.653, 1.562, 8.558], [7.382, 6.909, 2.088], [3.747, 10.574, 2.239], [3.645, 0.837, 9.581], [3.365, 9.463, 7.542], [4.628, 4.031, 8.887], [10.348, 6.55, 4.524], [1.194, 3.379, 9.475], [0.656, 2.747, 2.124], [7.402, 7.408, 9.913], [0.367, 9.289, 5.912], [4.708, 7.69, 2.515], [4.424, 1.878, 6.713], [10.113, 7.995, 1.132], [1.004, 0.425, 0.336], [5.562, 9.467, 10.364], [3.793, 9.418, 4.836], [9.944, 5.53, 9.394], [5.551, 6.501, 7.584], [3.904, 5.043, 1.77], [1.375, 5.473, 1.063], [6.306, 5.037, 3.895], [6.941, 9.403, 2.197], [8.905, 8.745, 7.74], [9.633, 5.046, 1.942], [1.184, 9.797, 3.042]], "Sn": [[3.034, 8.776, 2.956], [6.103, 7.984, 0.95], [4.689, 8.255, 6.442], [6.406, 5.547, 5.884], [9.56, 7.661, 6.041], [3.081, 6.395, 0.489]], "Zn": [[9.878, 0.882, 10.351], [4.473, 0.72, 3.942], [7.36, 10.325, 5.624], [0.896, 9.216, 0.718], [7.139, 0.65, 2.634], [10.055, 10.132, 4.192], [4.71, 0.306, 0.546], [4.69, 0.402, 7.947], [4.996, 3.218, 1.776], [6.378, 2.822, 4.461], [5.927, 2.805, 7.626], [7.02, 8.023, 3.656], [8.908, 2.604, 5.376], [0.567, 2.573, 7.694], [8.787, 9.399, 1.531], [3.777, 5.337, 7.566], [1.892, 0.083, 9.265], [2.207, 3.976, 2.268], [9.532, 2.213, 2.485], [1.073, 5.151, 8.496]]}}, "run_times": ["melt and quench on the learned potential PET-MAD-S 1.6 (with VASP's single points, to correct its pressure), 6 runs (96 to 103 atoms): 2,151 to 7,157 s each on 16 vCPUs (AMD EPYC, Intel Xeon).", "r²SCAN+rVV10 relaxation in VASP, 6 runs (96 to 103 atoms): 946 to 3,674 s each on 16 vCPUs (AMD EPYC).", "r²SCAN response to a field in VASP, 4 runs (96 to 103 atoms): 2,822 to 4,693 s each on 16 vCPUs (AMD EPYC).", "r²SCAN+rVV10 force constants in VASP, 4 runs (96 to 103 atoms): 1,630 to 3,022 s each on 16 vCPUs (AMD EPYC, Intel Xeon).", "r²SCAN+rVV10 elastic constants in VASP, 6 runs (96 to 103 atoms): 2,795 to 7,445 s each on 16 vCPUs (AMD EPYC).", "HSE06 levels in VASP, 4 runs (96 to 103 atoms): 177 to 462 s each on 16 vCPUs (AMD EPYC, Intel Xeon).", "r²SCAN optical spectrum in VASP, 4 runs (96 to 103 atoms): 1,187 to 1,937 s each on 16 vCPUs (AMD EPYC, Intel Xeon)."]}